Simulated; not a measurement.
{"formula": "ZnS", "space_group": "P3m1", "property": "band gap under pressure", "method": {"name": "r²SCAN, from cells of slightly less and more volume with the shape and atoms relaxed, at 0 K", "program": "dft", "known_error": "In our tests of r²SCAN on nine mostly stiff crystals without moments, the gap's dE/d ln V was on average 1.0 eV from the measured one and its dE/dP 7 meV per GPa, though a soft crystal's error per GPa can be many times that."}, "notes": ["The remaining notes are on the crystal's structure and ground state.", "The gap in r²SCAN is typically 20 to 30% too narrow, by our tests."], "values": {"gap_slope_with_pressure_meV_per_GPa": 58.7, "gap_slope_with_log_volume_eV": -4.61, "least_direct_gap_slope_with_log_volume_eV": -4.61, "hydrostatic_bulk_modulus_GPa": 78.6}, "measured": ["Measured on ZnS (phase not stated): bulk modulus 76.3 GPa.", "Measured on ZnS (F-43m): bulk modulus 77.1 GPa.", "Measured on ZnS (sphalerite, F-43m): bulk modulus 77.1 GPa (298 K, adiabatic, from single-crystal constants).", "Measured on ZnS (phase not stated): pressure slope of the gap 57 meV/GPa (direct gap).", "Measured on ZnS (zinc-blende, F-43m): pressure slope of the gap 63.5 meV/GPa (298 K, direct gap, linear coefficient of quadratic fit, optical absorption).", "Measured on ZnS (phase not stated): pressure slope of the gap 64 meV/GPa."], "structure": {"cell": {"a": 3.81, "c": 56.043}, "sites": [["Zn", "1a", 0, 0, 0], ["Zn", "1a", 0, 0, 0.1112], ["Zn", "1a", 0, 0, 0.2224], ["Zn", "1a", 0, 0, 0.389], ["Zn", "1a", 0, 0, 0.5002], ["Zn", "1a", 0, 0, 0.6667], ["Zn", "1a", 0, 0, 0.8334], ["Zn", "1b", "1/3", "2/3", 0.0556], ["Zn", "1b", "1/3", "2/3", 0.2779], ["Zn", "1b", "1/3", "2/3", 0.4446], ["Zn", "1b", "1/3", "2/3", 0.6112], ["Zn", "1b", "1/3", "2/3", 0.7778], ["Zn", "1b", "1/3", "2/3", 0.889], ["Zn", "1c", "2/3", "1/3", 0.1668], ["Zn", "1c", "2/3", "1/3", 0.3334], ["Zn", "1c", "2/3", "1/3", 0.5557], ["Zn", "1c", "2/3", "1/3", 0.7223], ["Zn", "1c", "2/3", "1/3", 0.9445], ["S", "1a", 0, 0, 0.0696], ["S", "1a", 0, 0, 0.1808], ["S", "1a", 0, 0, 0.3473], ["S", "1a", 0, 0, 0.4585], ["S", "1a", 0, 0, 0.6251], ["S", "1a", 0, 0, 0.7917], ["S", "1a", 0, 0, 0.9584], ["S", "1b", "1/3", "2/3", 0.0139], ["S", "1b", "1/3", "2/3", 0.2363], ["S", "1b", "1/3", "2/3", 0.4029], ["S", "1b", "1/3", "2/3", 0.5696], ["S", "1b", "1/3", "2/3", 0.7361], ["S", "1b", "1/3", "2/3", 0.8473], ["S", "1c", "2/3", "1/3", 0.1251], ["S", "1c", "2/3", "1/3", 0.2918], ["S", "1c", "2/3", "1/3", 0.514], ["S", "1c", "2/3", "1/3", 0.6806], ["S", "1c", "2/3", "1/3", 0.9029]], "relaxed_in": "r²SCAN", "starting_structure": "a calculated one from the Materials Project"}, "ground_state": {"method": "r²SCAN", "program": "dft", "energy_above_hull_meV_per_atom": 0, "band_gap_eV": 2.72, "magnetic_order": "none"}, "notes_on_the_results": {"notes": ["With 2% less and more volume (steps of 0.02 in ln V), and the shape and atoms relaxed, the pressure changes by +1.64 and −1.50 GPa, which is a bulk modulus of 78.6 GPa. Each 1% of volume changes a by 0.34% and c by 0.32%.", "The r²SCAN gap changes by +93 meV when squeezed and by −92 meV when stretched, so dE/d ln V is −4.61 eV and dE/dP is 58.7 meV per GPa.", "The gap stays direct, so the least direct gap has nearly the same slope."]}, "run_times": {"this_property": ["r²SCAN relaxation in a fixed cell, 5 runs (36 atoms, 100 k-points): from 31 s (1 step) to 1.7 min (4 steps) on 16 vCPUs (Intel Xeon), summing to 4.9 min.", "r²SCAN single point with band energies, 3 runs (36 atoms, 36 k-points, bands at 19 k-points): 27 to 48 s each on 16 vCPUs (Intel Xeon), summing to 1.7 min.", "Together these used 1.8 vCPU-hours."]}}